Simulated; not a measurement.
{"formula": "MnFe2InC", "space_group": "C2/m", "property": "relaxed structure and formation energy", "method": {"name": "r²SCAN", "program": "dft", "known_error": "On magnetic metals in our tests, it missed measured formation enthalpies by 0.08 eV per atom and volumes by 2% on average. Its competing phases and elements may have used any of our builds. Put on one zero, their energies agreed within 0.13 meV per atom in nine of ten, but about one magnetic run in fifty ended in another state."}, "notes": ["A learned potential took the relaxation's first steps, and DFT finished it. No distortion of lower symmetry was looked for, except any that an order of spins or orbitals brings, so the crystal may be unstable against one.", "The hull is built from a list of measured and predicted phases of these elements, in the same method. Most of those were relaxed by a learned potential and then loosely by DFT, which in a few left the potential's cell as it was.", "In our tests the cohesive energies of 22 transition metals missed by 0.4 eV per atom on average, and a compound carries its elements' errors in proportion.", "The states at the Fermi level are averaged over about 0.1 eV.", "Our list of phases has no other structure of this formula, so none was compared.", "r²SCAN puts the magnetic metals Cr, Fe and Co too low in energy beside many of their compounds, so one that has been made can seem unstable, most of all where that element is among its competing phases. In our tests, the formation energies of CoSb, Co₂P, Zr₂Co, HfCo₂, FeGe, FeSi and Cr₃Si lay about 0.1 to 0.2 eV per atom above measured ones, but those of Pt's alloys with Cr or Fe (CrPt₃, FePt, FePt₃ and Fe₃Pt) lay about as far below.", "r²SCAN can give a metal moments that are too large, or that the real one lacks, and can choose the wrong order."], "structure": {"cell": {"a": 5.741, "b": 5.453, "c": 4.045, "beta": 92.51}, "sites": [["Mn", "2a", 0, 0, 0], ["Fe", "4f", 0.25, 0.25, 0.5], ["In", "2b", 0, 0.5, 0], ["C", "2c", 0, 0, 0.5]], "relaxed_in": "r²SCAN", "before_relaxation": {"source": "a calculated one from the Alexandria database", "space_group": "P4/mmm", "cell": {"a": 3.885, "c": 3.898}, "sites": [["Mn", "1a", 0, 0, 0], ["Fe", "2e", 0, 0.5, 0.5], ["In", "1c", 0.5, 0.5, 0], ["C", "1b", 0, 0, 0.5]]}}, "values": {"formation_energy_eV_per_atom": 0.031, "energy_above_hull_meV_per_atom": 68, "cohesive_energy_eV_per_atom": 4.48, "band_gap_eV": 0.0, "states_at_fermi_level_per_eV_per_atom": 0.38, "unenhanced_sommerfeld_coefficient_mJ_per_K2_per_mol_of_atoms": 0.9, "density_g_per_cm3": 7.7, "volume_Å3_per_atom": 12.65, "magnetic_order": "antiferromagnetic", "kind_of_order_is_decided_in_this_method": true, "net_moment_μB_per_formula_unit": 0.0, "dimensions_of_bonding": 3, "is_polar": false, "nearest_neighbours_Å": {"Fe–C": 1.98, "Mn–C": 2.02, "Mn–In": 2.73}, "neighbours": {"Mn": "2 C at 2.02 Å (180° apart), 4 In (2 at 2.73 and 2 at 2.87 Å) and 8 Fe (4 at 2.78 and 4 at 2.87 Å)", "Fe": "2 C at 1.98 Å (180° apart), 4 Fe (2 at 2.73 and 2 at 2.87 Å), 4 Mn (2 at 2.78 and 2 at 2.87 Å) and 4 In (2 at 2.78 and 2 at 2.87 Å)", "In": "4 Mn (2 at 2.73 and 2 at 2.87 Å) and 8 Fe (4 at 2.78 and 4 at 2.87 Å) [cuboctahedron]", "C": "4 Fe at 1.98 Å and 2 Mn at 2.02 Å [CFe₄Mn₂ octahedron]"}, "shortest_distances_of_other_pairs_Å": {"Mn–Mn": 3.96, "In–In": 3.96}, "lowest_mixture_of_other_formulas": [{"formula": "Fe", "share_of_atoms": 0.4}, {"formula": "Mn3InC", "space_group": "Pm-3m", "share_of_atoms": 0.273, "formation_energy_eV_per_atom": -0.112, "structure_is_from": "the Materials Project"}, {"formula": "MnIn4", "space_group": "Im-3m", "share_of_atoms": 0.182, "formation_energy_eV_per_atom": -0.039, "structure_is_by_analogy": true}, {"formula": "C", "share_of_atoms": 0.145}], "energy_above_that_mixture_meV_per_atom": 68}, "notes_on_the_results": {"notes": ["The crystal's relaxation began in space group P4/mmm with 5 atoms in the primitive cell, and didn't keep that symmetry.", "The formation energy is relative to antiferromagnetic δ-Mn (lower in r²SCAN than its usual form), ferromagnetic bcc Fe, tetragonal In and graphite."]}, "run_times": {"relaxation_and_ground_state": ["The learned potential PET-OMat, first guess at the structure, which DFT may not use (5 atoms): 7 s on 4 vCPUs (Intel Xeon).", "r²SCAN single point, 17 runs (spin-polarised): from 6 s (5 atoms, 686 k-points, light settings) to 24 s (10 atoms, 360 k-points, light settings) on 4 vCPUs, summing to 3.3 min.", "r²SCAN single point, 4 runs (10 atoms, spin-polarised): from 8 s (300 k-points, light settings) to 28 s (700 k-points) on 16 vCPUs, summing to 55 s.", "r²SCAN relaxation (5 atoms, 640 k-points, spin-polarised, 6 steps): 29 s on 4 vCPUs (Intel Xeon).", "r²SCAN relaxation, 3 runs (spin-polarised): from 15 s (5 atoms, 1,296 k-points, 4 steps) to 16 s (10 atoms, 300 k-points, 6 steps) on 16 vCPUs (AMD EPYC), summing to 46 s.", "r²SCAN single point (5 atoms, 588 k-points, spin-polarised, light settings): 18 s on 4 vCPUs (AMD EPYC).", "r²SCAN single point with band energies (10 atoms, 700 k-points, bands at 424 k-points, spin-polarised): 21 s on 16 vCPUs (AMD EPYC).", "Together these used 49 vCPU-minutes."]}}